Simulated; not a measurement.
{"formula": "ScAs3O9", "space_group": "Cc", "property": "band gap", "method": {"name": "HSE06, without phonons or spin–orbit coupling, but for the values that name the coupling", "program": "dft"}, "notes": ["HSE06's band edges were sought on its k-mesh, at points where the ground state's bands lie at or near their edges, and where its own levels pointed to a narrower gap. So a place that symmetry doesn't fix is usually taken from those bands, and is only rough.", "Coordinates of k are in the reciprocal axes of the conventional cell."], "structure": {"cell": {"a": 14.098, "b": 6.803, "c": 10.083, "beta": 127.53}, "sites": [["Sc", "4a", 0, 0.2323, 0], ["As", "4a", 0.1373, 0.107, 0.8233], ["As", "4a", 0.2382, 0.4435, 0.7203], ["As", "4a", 0.3606, 0.0791, 0.6731], ["O", "4a", 0.0259, 0.1107, 0.8338], ["O", "4a", 0.1296, 0.0526, 0.1952], ["O", "4a", 0.1483, 0.3425, 0.7673], ["O", "4a", 0.1521, 0.3935, 0.0761], ["O", "4a", 0.2519, 0.2579, 0.6124], ["O", "4a", 0.2784, 0.0954, 0.0162], ["O", "4a", 0.3664, 0.488, 0.3941], ["O", "4a", 0.4019, 0.0255, 0.3474], ["O", "4a", 0.4621, 0.1721, 0.6605]], "relaxed_in": "r²SCAN", "starting_structure": "a calculated one from the Alexandria database"}, "values": {"band_gap_eV": 5.4, "gap_type": "indirect", "valence_top_at": "near k = (0.51, 0, −0.58)", "conduction_bottom_at": "Γ", "least_direct_gap_eV": 5.48, "least_direct_gap_at": "Γ", "band_gap_with_spin_orbit_eV": 5.4}, "ground_state": {"method": "r²SCAN", "program": "dft", "energy_above_hull_meV_per_atom": 20, "band_gap_eV": 4.15, "magnetic_order": "none"}, "notes_on_the_results": {"notes": ["Spin–orbit coupling doesn't change the gap in r²SCAN on this structure, and so is taken not to change HSE06's."], "on_the_method": {"known_error": "In our tests on crystals other than halides to which it gave 4 to 6 eV, HSE06 missed 14 measured band gaps by 0.4 eV on average, nearly always too narrow, and 28 edges of absorption by as much, either way."}}, "run_times": {"this_property": ["HSE06 single point with band energies (26 atoms, 18 k-points, bands at 6 k-points): 64 s on 16 vCPUs (AMD EPYC).", "r²SCAN+SOC single point with band energies (26 atoms, 30 k-points, with a search for the band edges over many further k-points): 1.7 min on 16 vCPUs (AMD EPYC).", "Together these used 44 vCPU-minutes.", "Of these, the runs added for a study of the band edges with spin–orbit coupling (methods run: r²SCAN+SOC) used 27 vCPU-minutes.", "A calculation may also rest on runs that weren't added for it."]}}